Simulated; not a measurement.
{"formula": "Ge2Sb2Se5", "space_group": "P-3m1", "property": "Seebeck coefficient against doping and temperature", "of": {"carriers": "electrons"}, "method": {"name": "Boltzmann equation at a constant relaxation time, on HSE06's bands with spin–orbit coupling, as our own script fitted them to its levels and r²SCAN's", "program": "The DFT code and BoltzTraP2 26.3.1", "known_error": "In our tests on 16 doped crystals with gaps under 1 eV in r²SCAN, it missed 66 measured coefficients by 20 μV/K in the median, and nine in ten by under 70. Our checks add no k-points between the lines that a note describes, so a value can occasionally be off by several times what they show, above all where many bands cross near an edge, as in a supercell."}, "notes": ["Each mass is that of one parabolic band with as many electrons and the same conductivity or Seebeck coefficient. Those are of the electrons alone, and count the undoped crystal's own among them.", "The values without an axis are for grains of all orientations side by side.", "While one sign of carrier conducts, the coefficient depends on how the relaxation time changes with energy, and not on its length. The second set of values has scattering in proportion to the density of states, which in doped crystals missed measurements by more, nearly always falling short, and sometimes had the wrong sign.", "Doping only moves the Fermi level in the static crystal's bands, which is crude at 10²¹ per cm³. Phonon drag and polarons are left out, and whether the crystal can be so doped or so heated isn't calculated."], "caution": "Some of these results are doubtful; see the notes after them.", "structure": {"cell": {"a": 3.997, "c": 16.174}, "sites": [["Ge", "2d", "1/3", "2/3", 0.0998], ["Sb", "2c", 0, 0, 0.3156], ["Se", "1a", 0, 0, 0], ["Se", "2d", "1/3", "2/3", 0.4114], ["Se", "2d", "1/3", "2/3", 0.8027]], "relaxed_in": "r²SCAN+rVV10", "starting_structure": "a calculated one, made by putting other elements into a structure from the Materials Project or the Crystallography Open Database and relaxing it with the learned potential PET-OMat"}, "values": {"net_doping_per_cm3": [1e+18, 1e+19, 1e+20, 1e+21], "seebeck_coefficient_microvolt_per_K": {"300 K": [-291, -131, -46, null], "600 K": [-363, -234, -129, null], "900 K": [-47, -292, -204, -105]}, "seebeck_coefficient_with_scattering_by_density_of_states_microvolt_per_K": {"300 K": [-219, -59, -5, null], "600 K": [-278, -135, -23, null], "900 K": [-89, -173, -57, -24]}, "seebeck_coefficient_by_axis_microvolt_per_K": {"a": {"300 K": [-294, -135, -44, null], "600 K": [-370, -234, -119, null], "900 K": [-83, -290, -191, -104]}, "c": {"300 K": [-262, -93, -92, null], "600 K": [-288, -234, -241, null], "900 K": [161, -303, -294, -111]}}, "conductivity_over_relaxation_time_1e18_per_ohm_m_s": {"300 K": [0.15, 1.2, 7.3, null], "600 K": [0.12, 1.0, 7.3, null], "900 K": [0.4, 0.93, 7.2, 63]}, "conductivity_over_relaxation_time_by_axis_1e18_per_ohm_m_s": {"a": {"300 K": [0.2, 1.7, 10, null], "600 K": [0.16, 1.4, 10, null], "900 K": [0.52, 1.3, 9.6, 76]}, "c": {"300 K": [0.045, 0.32, 1.0, null], "600 K": [0.031, 0.23, 1.8, null], "900 K": [0.18, 0.28, 2.6, 38]}}, "undoped_seebeck_coefficient_microvolt_per_K": {"300 K": -23, "600 K": 37, "900 K": 42}, "undoped_seebeck_coefficient_with_scattering_by_density_of_states_microvolt_per_K": {"300 K": -23, "600 K": -12, "900 K": -42}, "undoped_seebeck_coefficient_by_axis_microvolt_per_K": {"a": {"300 K": -64, "600 K": -3, "900 K": 2}, "c": {"300 K": 219, "600 K": 287, "900 K": 251}}, "undoped_conductivity_over_relaxation_time_1e18_per_ohm_m_s": {"300 K": 0.00038, "600 K": 0.05, "900 K": 0.4}, "undoped_conductivity_over_relaxation_time_by_axis_1e18_per_ohm_m_s": {"a": {"300 K": 0.00049, "600 K": 0.064, "900 K": 0.5}, "c": {"300 K": 0.00017, "600 K": 0.02, "900 K": 0.19}}, "undoped_carriers_of_each_sign_per_cm3": {"300 K": 1300000000000000.0, "600 K": 2.2e+17, "900 K": 2.3e+18}, "fermi_level_above_the_conduction_band_bottom_eV": {"300 K": [-0.02, 0.07, 0.23, null], "600 K": [-0.11, 0.02, 0.21, null], "900 K": [-0.16, -0.05, 0.17, 0.48]}, "conductivity_mass_in_electron_masses": {"300 K": [0.19, 0.23, 0.39, null], "600 K": [0.26, 0.28, 0.39, null], "900 K": [0.32, 0.33, 0.39, 0.44]}, "seebeck_mass_in_electron_masses": {"300 K": [0.2, 0.24, 0.33, null], "600 K": [0.28, 0.3, 0.53, null], "900 K": [0.44, 0.46, 0.71, 1.3]}, "highest_power_factor_over_relaxation_time_1e10_W_per_m_K2_s": {"300 K": 15, "600 K": 44, "900 K": 73}, "doping_at_that_power_factor_per_cm3": {"300 K": 5e+20, "600 K": 6e+20, "900 K": 7e+20}, "seebeck_coefficient_at_that_power_factor_microvolt_per_K": {"300 K": -64, "600 K": -99, "900 K": -123}, "with_a_coefficient_of_at_least_100_microvolt_per_K": {"highest_power_factor_over_relaxation_time_1e10_W_per_m_K2_s": {"300 K": 2.2, "600 K": 44}, "doping_at_that_power_factor_per_cm3": {"300 K": 2e+19, "600 K": 6e+20}, "seebeck_coefficient_at_that_power_factor_microvolt_per_K": {"300 K": -103, "600 K": -101}}, "gap_of_these_bands_eV": 0.38}, "ground_state": {"method": "r²SCAN+rVV10", "program": "dft", "energy_above_hull_meV_per_atom": 41, "magnetic_order": "none"}, "notes_on_the_results": {"notes": ["The bands are r²SCAN's, corrected by a fit to HSE06's own levels at 35 k-points. Near the edges the fit misses a point that is left out of it by about 2 meV, on average.", "The bands have a gap of 0.38 eV, against a gap of 0.26 eV in r²SCAN with spin–orbit coupling. HSE06 was made self-consistent on a thin k-mesh, which can widen a narrow gap by about 0.05 eV.", "The sums count the calculated bands' states within 1.2 eV of the band edges, with BoltzTraP2's limit on the Fermi function's argument (fd._FD_XMAX) set to 60. For the second set, our script finds the mean squared velocity at each energy in bins of 0.005 meV, on up to eight randomly shifted k-meshes.", "BoltzTraP2 interpolated the bands from 1,640 k-points that symmetry leaves distinct, and misses further points near the edges by about 1 meV. The crystal's lattice planes lie up to 16.2 Å apart, so each k-point near a band edge was put on a line of 16 across the zone, at right angles to those planes. As a check, the sums were repeated with lines of half as many, and with a Fourier series that is smoother from one line to the next, each time with other random shifts. That changes the given tables of Seebeck coefficients and conductivities by 2% or less, with a coefficient's size taken as at least 86 μV/K and at most 500.", "The undoped crystal's own electrons and holes change the coefficient by 10 μV/K or more up to 10¹⁸ per cm³ at 600 K and up to 10¹⁹ at 900 K, and the second set's often at heavier doping and lower temperature too. Those values hang on the gap, and on giving electrons and holes the same relaxation time.", "The undoped values hang on the gap, and the coefficient above all on the assumption that electrons and holes have the same relaxation time. At 600 and 900 K the two sets disagree even in its sign, so the bands alone don't settle it. At 300 K they hold only for a perfect crystal, since a real one's defects can outnumber so few carriers.", "A null Seebeck coefficient at one doping is where the Fermi level would lie over 0.5 eV beyond the gap, which wasn't calculated.", "The highest power factor is sought among the dopings of 10¹⁷ to 10²¹ per cm³ that give the coefficient the carriers' own sign, and leave the Fermi level within 0.5 eV of the gap. At 300 and 600 K its coefficient is under 100 μV/K in size, so the carriers' own conduction of heat would leave a poor thermoelectric.", "The remaining notes are on the crystal's structure and ground state.", "In r²SCAN+rVV10, a gap as narrow as this crystal's is often half the real one, or less."]}, "run_times": {"this_property": ["r²SCAN single point, 2 runs (9 atoms): 6 s (72 k-points) and 9 s (225 k-points) on 4 vCPUs (AMD EPYC).", "r²SCAN single point with band energies, 3 runs (9 atoms, 144 k-points): from 8 s (bands at 4 k-points) to 16 s (bands at 95 k-points) on 4 vCPUs (AMD EPYC), summing to 35 s.", "r²SCAN+SOC single point with band energies, 21 runs (9 atoms, 144 k-points): from 7 s (bands at 5 k-points) to 89 s (bands at 104 k-points) on 16 vCPUs, summing to 15 min.", "Gaussian-process model of a hybrid's correction to the bands, 3 runs: 1 s each on 4 vCPUs (AMD EPYC), summing to 3 s.", "HSE06+SOC single point with band energies, 3 runs (9 atoms, 25 k-points, light settings): from 94 s to 2.7 min (both of those: bands at 9 k-points) on 16 vCPUs, summing to 6.2 min.", "BoltzTraP2, band interpolation and Boltzmann transport, 3 runs (9 atoms, 9 bands): from 54 s (828 irreducible k-points) to 75 s (1,640 irreducible k-points) on 4 vCPUs (AMD EPYC), summing to 3.2 min.", "Together these used 5.8 vCPU-hours."]}}